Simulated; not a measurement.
{"formula": "AgTcCl4", "space_group": "P-1", "property": "orbital make-up of the electronic states", "method": {"name": "r²SCAN+rVV10, with Löwdin's projections of the states", "program": "our DFT code", "known_error": "In our tests on 61 crystals, our DFT code and VASP agreed within 0.05 eV on a centre and 1 point on a share nine times in ten, but another choice of orbitals often changes a share by 10 to 60% of itself, and typically moves a centre by 0.1 eV, or by 0.3 for an early metal's d and 0.7 for a metal's p."}, "notes": ["Our DFT code projects the states on free atoms' orbitals, made orthogonal by Löwdin's method, and our own script averages over energy, so counts and shares are approximate.", "A shell's centre is the mean energy of the middle 80% of its filled states, over all its element's atoms, and its marks are the means around their 10% and 90% points. Its count includes its share of the bonds, so a formally empty shell has one too.", "Energies are from the valence-band top, and states are counted down to −12 eV, or −17 for Cl 3p. A shell may have gaps between its marks, so its centre is a mean and needn't be a level. Weight in a distant band can pull a mark far out, and the centre too.", "The shares of the highest filled and the lowest empty state are means over any states that are degenerate with them. Those within 0.3 eV can differ, since a flatter band nearby can outweigh that state.", "The rest of the states lies in shells that aren't named, such as most elements' outer s, or in no orbital, as between the atoms. Most metals' empty p shells aren't projected on, so their neighbours' counts and shares take in part of that weight.", "The remaining notes are on the crystal's structure and ground state.", "Without a U, the gap in r²SCAN+rVV10 of a compound with moments on an open d shell can be several times too narrow.", "r²SCAN+rVV10 can choose the wrong magnetic order, or give one to a crystal that really has none."], "caution": "The crystal's structure or ground state is in some doubt; see the notes after the results.", "values": {"filled_shells": {"Ag 4d": {"electrons_per_atom": 9.9, "centre_eV": -1.75, "lower_mark_eV": -3.5, "upper_mark_eV": -0.5}, "Tc 4d": {"electrons_per_atom": 5.4, "centre_eV": -3.04, "lower_mark_eV": -4.8, "upper_mark_eV": -0.5}, "Cl 3p": {"electrons_per_atom": 5.4, "centre_eV": -2.74, "lower_mark_eV": -4.7, "upper_mark_eV": -0.6}}, "shares_within_0.3_eV_of_the_valence_band_top_percent": {"Cl 3p": 52, "Ag 4d": 25, "Tc 4d": 22, "the rest": 1}, "shares_within_0.3_eV_of_the_conduction_band_bottom_percent": {"Tc 4d": 74, "Cl 3p": 22, "Ag 4d": 1, "the rest": 3}, "shares_of_the_highest_filled_state_percent": {"Cl 3p": 49, "Tc 4d": 36, "Ag 4d": 14, "the rest": 1}, "shares_of_the_lowest_empty_state_percent": {"Tc 4d": 75, "Cl 3p": 20, "Ag 4d": 1, "the rest": 4}}, "structure": {"cell": {"a": 6.89, "b": 6.714, "c": 7.574, "alpha": 63.93, "beta": 62.53, "gamma": 75.75}, "sites": [["Ag", "2i", 0.1765, 0.0976, 0.1027], ["Tc", "2i", 0.47, 0.1755, 0.4741], ["Cl", "2i", 0.1154, 0.2057, 0.7307], ["Cl", "2i", 0.2057, 0.6719, 0.7998], ["Cl", "2i", 0.3148, 0.321, 0.2287], ["Cl", "2i", 0.4165, 0.7854, 0.2931]], "relaxed_in": "r²SCAN+rVV10", "starting_structure": "a calculated one from the Alexandria database"}, "ground_state": {"method": "r²SCAN+rVV10", "program": "our DFT code", "energy_above_hull_meV_per_atom": 12, "magnetic_order": "antiferromagnetic"}, "notes_on_the_results": {"notes": ["The remaining notes are on the crystal's structure and ground state.", "The crystal's relaxation moved far from the starting structure."]}, "run_times": {"this_property": ["Our DFT code, r²SCAN+rVV10 single point with density of states (24 atoms, 48 k-points, 360-point k-mesh for the density of states, spin-polarised): 6.9 min on 16 vCPUs (Intel Xeon)."]}}